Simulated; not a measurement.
{"formula": "BaCaAg2Au2", "space_group": "P-3m1", "property": "relaxed structure and formation energy", "method": {"name": "r²SCAN", "program": "dft", "known_error": "On alloys and other crystals with few anions or none in our tests, it missed measured formation enthalpies by 0.05 eV per atom and volumes by 1.5% on average. Its competing phases and elements may have used any of our builds. Put on one zero, their energies agreed within 0.13 meV per atom in nine of ten, but about one magnetic run in fifty ended in another state."}, "notes": ["A learned potential took the relaxation's first steps, and DFT finished it. No distortion of lower symmetry was looked for, except any that an order of spins or orbitals brings, so the crystal may be unstable against one.", "The values with spin–orbit coupling rest on a further run, with no atom moved. All the others leave it out.", "The hull is built from a list of measured and predicted phases of these elements, in the same method. Most of those were relaxed by a learned potential and then loosely by DFT, which in a few left the potential's cell as it was.", "In our tests the cohesive energies of 22 transition metals missed by 0.4 eV per atom on average, and a compound carries its elements' errors in proportion.", "The states at the Fermi level are averaged over about 0.1 eV.", "The formation energy is relative to bcc Ba, fcc Ca, fcc Ag and fcc Au.", "Our list of phases has no other structure of this formula, so none was compared."], "structure": {"cell": {"a": 4.781, "c": 7.802}, "sites": [["Ba", "1a", 0, 0, 0], ["Ca", "1b", 0, 0, 0.5], ["Ag", "2d", "1/3", "2/3", 0.3017], ["Au", "2d", "1/3", "2/3", 0.7081]], "relaxed_in": "r²SCAN", "before_relaxation": {"source": "a calculated one from the Alexandria database", "space_group": "P-3m1", "cell": {"a": 4.83, "c": 7.866}, "sites": [["Ba", "1a", 0, 0, 0], ["Ca", "1b", 0, 0, 0.5], ["Ag", "2d", "1/3", "2/3", 0.2987], ["Au", "2d", "1/3", "2/3", 0.7092]]}}, "values": {"formation_energy_eV_per_atom": -0.569, "energy_above_hull_meV_per_atom": 10, "cohesive_energy_eV_per_atom": 3.35, "band_gap_eV": 0.0, "states_at_fermi_level_per_eV_per_atom": 0.3, "unenhanced_sommerfeld_coefficient_mJ_per_K2_per_mol_of_atoms": 0.7, "density_g_per_cm3": 8.46, "volume_Å3_per_atom": 25.74, "magnetic_order": "none", "formation_energy_with_spin_orbit_eV_per_atom": -0.568, "band_gap_with_spin_orbit_eV": 0.0, "states_at_fermi_level_with_spin_orbit_per_eV_per_atom": 0.31, "dimensions_of_bonding": 3, "is_polar": false, "nearest_neighbours_Å": {"Ag–Au": 2.76, "Ca–Ag": 3.16, "Ba–Au": 3.58}, "neighbours": {"Ba": "6 Au at 3.58 Å, 6 Ag at 3.63 Å and 2 Ca at 3.90 Å", "Ca": "6 Ag at 3.16 Å, 6 Au at 3.20 Å and 2 Ba at 3.90 Å", "Ag": "4 Au (3 at 2.76 and 1 at 3.17 Å), 3 Ca at 3.16 Å and 3 Ba at 3.63 Å", "Au": "4 Ag (3 at 2.76 and 1 at 3.17 Å), 3 Ca at 3.20 Å and 3 Ba at 3.58 Å"}, "lowest_mixture_of_other_formulas": [{"formula": "BaAgAu", "space_group": "P-6m2", "share_of_atoms": 0.5, "formation_energy_eV_per_atom": -0.58, "structure_is_from": "OQMD"}, {"formula": "CaAgAu", "space_group": "Pnma", "share_of_atoms": 0.5, "formation_energy_eV_per_atom": -0.579, "structure_is_by_analogy": true}], "energy_above_that_mixture_meV_per_atom": 10}, "notes_on_the_results": {"notes": ["No lower state came from starting with parallel spins."]}, "run_times": {"relaxation_and_ground_state": ["The learned potential PET-MAD, first guess at the structure, which DFT may not use (6 atoms): 11 s on 4 vCPUs (Intel Xeon).", "r²SCAN single point, 5 runs (6 atoms): from 8 s (75 k-points, spin-polarised) to 17 s (756 k-points) on 4 vCPUs (AMD EPYC), summing to 53 s.", "r²SCAN relaxation (6 atoms, 288 k-points, 5 steps): 19 s on 4 vCPUs (AMD EPYC).", "r²SCAN single point with band energies (6 atoms, 320 k-points, bands at 190 k-points): 14 s on 4 vCPUs (AMD EPYC).", "r²SCAN single point with density of states (6 atoms, 144 k-points, 1,152-point k-mesh for the density of states): 18 s on 4 vCPUs (AMD EPYC).", "r²SCAN+SOC single point with density of states (6 atoms, 144 k-points, 1,152-point k-mesh for the density of states): 23 s on 16 vCPUs (AMD EPYC).", "Together these used 14 vCPU-minutes."]}}